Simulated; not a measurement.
{"formula": "TlCu2O4", "space_group": "C2/c", "property": "magnetic ground state among collinear orders", "method": {"name": "r²SCAN", "program": "dft", "known_error": "On insulators without a U in our tests, it told rightly whether a magnet has a net moment or is an antiferromagnet in 124 of 135, missed measured ordered moments by 0.4 μB on average, and gave an order to 9 of 22 that really have none. Its competing phases and elements may have used any of our builds. Put on one zero, their energies agreed within 0.13 meV per atom in nine of ten, but about one magnetic run in fifty ended in another state."}, "notes": ["The moments are spins alone, and a site's is that within a sphere whose radius is about 0.4 of its atom's shortest bond.", "A label such as Cu1 counts that element's sites, in the structure's order.", "The values with spin–orbit coupling rest on a further run, with no atom moved and the spins started along c. All the others leave it out."], "caution": "Some of these results are doubtful; see the notes after them.", "values": {"magnetic_order": "antiferromagnetic", "kind_of_order_is_decided_in_this_method": true, "net_moment_μB_per_formula_unit": 0.0, "site_moments_μB": {"Cu1": [0.54, -0.54], "O1": [0.08, -0.08], "O2": [0.08, -0.08]}, "with_spin_orbit": {"sizes_of_spin_moments_μB": {"Cu": {"from": 0.02, "to": 0.54}}}, "without_it_on_the_same_k_points": {"sizes_of_spin_moments_μB": {"Cu": {"from": 0.02, "to": 0.54}}}, "list_of_orders": [{"order": "the ground state's order (spins opposed in all of the Cu1–Cu1 pairs at 2.78 Å, none at 5.56 Å, all at 5.61 Å and none at 5.70 Å)", "energy_meV_per_magnetic_atom": -15.3}, {"order": "spins opposed in all of the Cu1–Cu1 pairs at 2.78 Å, none at 5.56 Å, none at 5.61 Å and none at 5.70 Å", "energy_meV_per_magnetic_atom": -12.9}, {"order": "spins opposed in half of the Cu1–Cu1 pairs at 2.78 Å, all at 5.56 Å, none at 5.61 Å and none at 5.70 Å", "energy_meV_per_magnetic_atom": -8.3}, {"order": "spins opposed in half of the Cu1–Cu1 pairs at 2.78 Å, all at 5.56 Å, half at 5.61 Å and all at 5.70 Å", "energy_meV_per_magnetic_atom": -7.8}, {"order": "parallel spins", "energy_meV_per_magnetic_atom": 0}]}, "structure": {"cell": {"a": 7.847, "b": 9.66, "c": 5.563, "beta": 133.53}, "sites": [["Tl", "4e", 0, 0.3744, 0.25], ["Cu", "4a", 0, 0, 0], ["Cu", "4c", 0.25, 0.25, 0], ["O", "8f", 0.1547, 0.174, 0.1922], ["O", "8f", 0.2126, 0.4208, 0.109]], "relaxed_in": "r²SCAN", "starting_structure": "a calculated one, made by putting other elements into a structure from the Materials Project or the Crystallography Open Database and relaxing it with the learned potential PET-OMat"}, "ground_state": {"method": "r²SCAN", "program": "dft", "energy_above_hull_meV_per_atom": 0}, "notes_on_the_results": {"notes": ["By their coarse meshes of k-points, the list's energies can be several meV off.", "Spins are opposed in all of the Cu1–Cu1 pairs at 2.78 Å. The spins form alternating (1 1 −1) layers, 2.4 Å apart.", "This is the lowest state found from 15 collinear starts. The list's distances and energies, per magnetic atom, are from rougher runs with fewer k-points, on the structure relaxed from parallel spins. With the two compared states relaxed and with the full k-points, this state lies 15.7 meV per magnetic atom below parallel spins. The list leaves out further states, from −7.1 up. In the list, the state at 0 is a metal. The atoms that count as magnetic here are half of the Cu.", "Without a U, the gap in r²SCAN of a compound with moments on an open d shell can be several times too narrow."]}}